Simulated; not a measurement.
{"fragment": "CH3N(C)CHCH2", "formula": "C4H6N", "face": "CoAl(110)", "about": "Part of a network of reactions for the thermal atomic layer deposition of CoAl on itself. The slab was cut from the crystal at rev-vdW-DF2's lattice (a = 2.839 Å), and is 6.2 Å thick, with its lowest 50% of atoms held and Al and Co outermost. It's the face that NiAl and RhAl have lowest in rev-vdW-DF2, and its surface energy is 5% above that of CoAl's own lowest, (210), at the middle of the film's range of chemical potentials. In rev-vdW-DF2's tests of this slab with Cl, CO and an adatom, a finer k-mesh than the energies' moved an energy of adsorption by up to 0.02 eV (0.8%), a wider cell (where the site was the same) by 0.006 eV (0.3%), and more held layers by 0.04 eV (1.9%), where the percentages are of those energies' mean size. The clean slab has no moment in rev-vdW-DF2, but r²SCAN+rVV10 has a magnetic state that is 41 meV an atom lower, which isn't used.", "method": "Plane-wave PAW DFT. rev-vdW-DF2 made the structures and vibrations, from starts that learned potentials proposed, and r²SCAN+rVV10, optB88-vdW and RPBE are single points on those structures. optB88-vdW is close kin to rev-vdW-DF2, so their agreement shows little, and RPBE has no dispersion, so it binds large fragments too weakly. A star marks what is adsorbed. Each fragment is alone in its cell on a clean face, where a film that grows is crowded and rough. Energies are electronic, with no zero-point energy unless they say so. The slab is Al32Co32, with its lowest 32 atoms held, in a cell of 0.91 nm² by 25 Å, with a dipole correction. Its k-mesh is 2×2 shifted for structures and 3×3 shifted for energies, which are extrapolated from a Gaussian smearing of 0.2 eV. Each energy had a search for lower electronic states. rev-vdW-DF2's also tested for a magnet, and the other methods have spin only where it found one. Free molecules and solids were relaxed in rev-vdW-DF2 too, in cells and meshes of their own, and each method has one cutoff for them and the slab. Atoms count as bonded within 1.22 times the sum of their covalent radii plus 0.1 Å, and hollows of different stacking aren't told apart. Wavenumbers are with the slab held still, so by the reduced mass the stretch of a bond to one of its atoms is too low, by up to about half where that atom is much the lighter.", "search": "The learned potential PET-MAD relaxed 112 starts, which were made by docking it at random sites. It then tried 96 changes to the lowest. Another learned potential relaxed 144 more starts. DFT relaxed 5 of the proposed structures.", "known_errors": ["Against 9 binding energies of H, O and small molecules on Ru, Rh and Ir, derived from measurements, the mean absolute error was 0.33 eV (29% of the mean size) in rev-vdW-DF2, 0.49 (43%) in r²SCAN+rVV10, 0.33 (29%) in optB88-vdW and 0.29 (25%) in RPBE. In rev-vdW-DF2, all of them were too strong. RPBE's error is mostly that of NH₃ and two alkanes, which it binds too weakly or not at all. In rev-vdW-DF2, 7 differences between them of over 0.2 eV (0.61 on average) were 25% off, and 100% had the right sign. So rev-vdW-DF2 missed our pass mark (0.2 eV and 25%, with differences under 50% off and 85% right in sign). Trends between faces are barely tested. No measured case had a halogen, a precursor or a large ligand, or was on Mo or a compound.", "A random 75 early fragments were searched again, about three times as hard and from another seed. In rev-vdW-DF2 that found a state over 0.1 eV lower (3% of a mean formation energy) in 6 of them, by at most 0.8 eV. The larger ones among them had had about 50 to 65 starts on PET-MAD, where later ones have 112."], "formation_energy_eV": {"reaction": "4 CH4(g) + NH3(g) → CH3N(C)CHCH2* + 6.5 H2(g)", "rev-vdW-DF2": 3.87, "r²SCAN+rVV10": 4.37, "optB88-vdW": 3.85, "RPBE": 5.23, "range": "1.38 eV, 32% of their mean size (0.52 eV without RPBE)", "signs": "agree"}, "in_rev-vdW-DF2": {"bonded": "C to 2 Al and 2 Co", "bonds_to_the_slab_Å": {"C1–Co(s)": [1.85, 1.85], "C1–Al(s)": [2.43, 2.43]}, "own_bonds_Å": {"C1–N2": 1.35, "N2–C3": 1.47, "N2–C7": 1.4, "C7–C9": 1.34}, "bader_charge_e": -0.59, "bader_charges_e": {"C1": -0.26, "N2": -1.15, "C3": 0.31, "C7": 0.32, "C9": -0.04}, "work_function_eV": {"clean": 5.0, "with_it": 4.21}, "d_band_centre_of_the_bonded_atoms_when_clean_eV": -0.72, "largest_move_of_a_slab_atom_Å": 0.15, "wavenumbers_cm-1": "35 76 78 115 206 220 261 265 351 408 589 644 676 833 856 974 986 1089 1094 1230 1288 1332 1387 1408 1434 1454 1619 2934 2996 3048 3077 3083 3167", "poses_and_their_eV_above_it_on_the_structures_mesh": [["C to 2 Al and 2 Co", 0.0], ["C to 2 Al and 2 Co", 0.21], ["C to 2 Al and 2 Co; C to 1 Co; C to 1 Al and 2 Co; H to 1 Co", 0.27], ["C to 1 Al and 2 Co; C to 1 Co; H to 1 Co", 0.5]], "structure_Å": "C1 0.00 0.00 1.20; N2 0.00 0.01 2.55; C3 -0.72 -1.01 3.31; H4 -0.03 -1.56 3.96; H5 -1.19 -1.70 2.60; H6 -1.50 -0.54 3.93; C7 0.68 1.00 3.27; H8 1.20 1.71 2.61; C9 0.73 1.11 4.60; H10 1.29 1.92 5.05; H11 0.22 0.42 5.28; Al(s) -1.72 1.21 -0.02; Al(s) 1.72 -1.22 -0.02; Co(s) 0.75 1.06 -0.13; Co(s) -0.75 -1.06 -0.12"}, "run_times": ["a search for a fragment's poses with the learned potential PET-MAD (75 atoms): 519 s on 16 vCPUs (AMD EPYC).", "relaxations with a learned potential, and not DFT (75 atoms): 33 s on one shared H100.", "rev-vdW-DF2 relaxation of a slab, 6 runs (64 to 75 atoms): 17 to 262 s each on 16 vCPUs (AMD EPYC, Intel Xeon).", "rev-vdW-DF2 single point on a slab, with a search for lower electronic states, 3 runs (64 to 75 atoms): 11 to 335 s each on 16 vCPUs (AMD EPYC).", "r²SCAN+rVV10 single point on a slab, with a search for lower electronic states, 2 runs (64 to 75 atoms): 66 to 96 s each on 16 vCPUs (AMD EPYC).", "optB88-vdW single point on a slab, with a search for lower electronic states, 2 runs (64 to 75 atoms): 23 to 30 s each on 16 vCPUs (AMD EPYC).", "RPBE single point on a slab, with a search for lower electronic states, 2 runs (64 to 75 atoms): 18 to 21 s each on 16 vCPUs (AMD EPYC).", "rev-vdW-DF2 force constants of an adsorbate by finite differences in the DFT code, 2 runs (75 atoms): 322 to 745 s each on 16 vCPUs (AMD EPYC, Intel Xeon)."]}